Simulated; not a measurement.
{"formula": "LiV5Cl12", "space_group": "C2/m", "property": "relaxed structure and formation energy", "method": {"name": "r²SCAN+U+rVV10 (U = 1 eV on V)", "program": "dft", "known_error": "On oxides and halides with a U in our tests, it missed measured formation enthalpies by 0.03 eV per atom and volumes by 2% on average. Its competing phases and elements may have used any of our builds. Put on one zero, their energies agreed within 0.13 meV per atom in nine of ten, but about one magnetic run in fifty ended in another state."}, "notes": ["A learned potential took the relaxation's first steps, and DFT finished it. No distortion of lower symmetry was looked for, except any that an order of spins or orbitals brings, so the crystal may be unstable against one.", "The hull is built from a list of measured and predicted phases of these elements, in the same method. Most of those were relaxed by a learned potential and then loosely by DFT, which in a few left the potential's cell as it was.", "The energies of the metals with a U, and of O₂, F₂ and Cl₂, each have a shift that is fitted to measured formation enthalpies.", "The states at the Fermi level are averaged over about 0.1 eV.", "A label such as V1 counts that element's sites, in the structure's order.", "The formation energy is relative to bcc Li, V's fitted energy and Cl₂'s fitted energy.", "Our list of phases has no other structure of this formula, so none was compared.", "A non-collinear magnetic order, of which none was calculated, may be lower.", "r²SCAN+U+rVV10 can choose the wrong magnetic order, or give one to a crystal that really has none."], "caution": "Some of these results are doubtful; see the notes after them.", "values": {"formation_energy_eV_per_atom": -1.647, "energy_above_hull_meV_per_atom": 1, "band_gap_eV": 0.0, "states_at_fermi_level_per_eV_per_atom": 0.36, "unenhanced_sommerfeld_coefficient_mJ_per_K2_per_mol_of_atoms": 0.84, "density_g_per_cm3": 2.97, "volume_Å3_per_atom": 21.34, "magnetic_order": "ferrimagnetic", "kind_of_order_is_decided_in_this_method": false, "net_moment_μB_per_formula_unit": 8.0, "dimensions_of_bonding": 2, "is_polar": false, "nearest_neighbours_Å": {"V–Cl": 2.43, "Li–Cl": 2.52}, "neighbours": {"Li": "6 Cl (4 at 2.52 and 2 at 2.53 Å) [LiCl₆ octahedron, angles 86 to 94°]", "V1 and V3": "6 Cl at 2.48 to 2.49 Å [VCl₆ octahedron]", "V2": "6 Cl (2 at 2.43, 2 at 2.44 and 2 at 2.45 Å) [VCl₆ octahedron, angles 86 to 93°]", "Cl1 and Cl3": "3 V at 2.48 to 2.49 Å", "Cl2 and Cl4": "2 V at 2.43 to 2.45 Å and 1 Li at 2.52 to 2.53 Å"}, "shortest_distances_of_other_pairs_Å": {"V–V": 3.56, "Li–V": 3.56}, "lowest_mixture_of_other_formulas": [{"formula": "LiV3Cl8", "space_group": "R-3m", "share_of_atoms": 0.667, "formation_energy_eV_per_atom": -1.66, "structure_is_by_analogy": true}, {"formula": "VCl2", "space_group": "P-3m1", "share_of_atoms": 0.333, "formation_energy_eV_per_atom": -1.623, "structure_is_from": "the Materials Project"}], "energy_above_that_mixture_meV_per_atom": 1}, "structure": {"cell": {"a": 6.171, "b": 10.734, "c": 11.778, "beta": 79.97}, "sites": [["Li", "2a", 0, 0, 0], ["V", "2d", 0, 0.5, 0.5], ["V", "4g", 0, 0.3342, 0], ["V", "4h", 0, 0.1666, 0.5], ["Cl", "4i", 0.2046, 0, 0.3799], ["Cl", "4i", 0.3852, 0, 0.8831], ["Cl", "8j", 0.2069, 0.3328, 0.3799], ["Cl", "8j", 0.1326, 0.1714, 0.117]], "relaxed_in": "r²SCAN+U+rVV10 (U = 1 eV on V)", "before_relaxation": {"source": "a guess, made by putting other elements into another crystal's structure, and relaxing or resizing it with learned potentials", "space_group": "C2/m", "cell": {"a": 6.284, "b": 10.894, "c": 12.656, "beta": 90.09}, "sites": [["Li", "2a", 0, 0, 0], ["V", "2d", 0, 0.5, 0.5], ["V", "4g", 0, 0.3334, 0], ["V", "4h", 0, 0.1666, 0.5], ["Cl", "4i", 0.1657, 0, 0.3934], ["Cl", "4i", 0.3443, 0, 0.8941], ["Cl", "8j", 0.1658, 0.3334, 0.3935], ["Cl", "8j", 0.1721, 0.172, 0.106]]}}, "notes_on_the_results": {"notes": ["Through its 6 Cl, Li shares edges with 6 V. Through their 6 Cl, V1 and V3 each share edges with 6 V. Through its 6 Cl, V2 shares edges with 3 Li and 3 V.", "The strongest bonds, judged by their lengths, form layers, and the shortest contact between those is Cl–Cl at 3.64 Å.", "The magnetic order is undecided, since the lowest states are too close to rank with confidence.", "Occupations of the d shells' natural orbitals, out of 1 for each spin, with U = 1 eV on V: V1, majority 0.99, 0.98 × 2, 0.16 × 2 and minority 0.13 × 2, 0.04 × 3; V2, majority 0.99 × 2, 0.60, 0.23, 0.22 and minority 0.17 × 2, 0.05 × 2, 0.04; V3, majority 0.98 × 2, 0.97, 0.17 × 2 and minority 0.13 × 2, 0.04 × 2, 0.03.", "The electrons with a U may settle in several states, and this is the lowest that a search found in this cell.", "Any gap is under 0.05 eV. Its Fermi level lies about 0.1 eV below a gap of about 2.5 eV, with 1 hole between them for every 18 atoms.", "The crystal comes out as a metal with its U, which suits insulators: a U favours moments, and an order of charges or orbitals that would open a gap can be missed."]}, "run_times": {"relaxation_and_ground_state": ["The learned potential PET-OMat, first guess at the structure, which DFT may not use (18 atoms): 10 s on 4 vCPUs (AMD EPYC).", "r²SCAN+U+rVV10 single point, 41 runs: from 10 s (18 atoms, 108 k-points, spin-polarised, light settings) to 79 s (36 atoms, 54 k-points, spin-polarised, light settings) on 16 vCPUs, summing to 23 min.", "r²SCAN+U+rVV10 single point, 2 runs (18 atoms, 18 k-points, spin-polarised, light settings): 23 to 40 s each on 4 vCPUs (Intel Xeon).", "r²SCAN+U+rVV10 search for the lowest filling of the orbitals, 2 runs (18 atoms, spin-polarised, light settings): 75 s (9 k-points) and 12 min (12 k-points) on 4 vCPUs (Intel Xeon).", "r²SCAN+U+rVV10 relaxation, 9 runs (spin-polarised): from 37 s (18 atoms, 108 k-points, 2 steps) to 4.1 min (36 atoms, 128 k-points, 5 steps) on 16 vCPUs, summing to 16 min.", "r²SCAN+U+rVV10 single point with band energies, 2 runs (18 atoms, 256 k-points, spin-polarised): 45 s (bands at 49 k-points) and 62 s (bands at 180 k-points) on 16 vCPUs (Intel Xeon).", "Together these used 12 vCPU-hours."]}}